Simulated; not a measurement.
{"formula": "YPd7Sb2", "space_group": "I4/mmm", "property": "plasma frequency and Fermi velocity", "method": {"name": "r²SCAN", "program": "The DFT code and BoltzTraP2 26.3.1", "known_error": "In our tests on 28 metals, its plasma frequencies missed the measured ones by 13% in the median and were mostly too high, most of all in the magnets Fe and FeSn, at 1.7 and 2.6 times the measured."}, "notes": ["BoltzTraP2 interpolated the bands from 1872 irreducible k-points. The sums over the Fermi surface are at 300 K, without spin–orbit coupling. The plasma frequency is Drude's, unscreened. All electrons are taken to have one mean free path λ, which isn't calculated. Correlations that make electrons heavier are left out."], "values": {"plasma_frequency_eV": 4.17, "rms_fermi_velocity_1e5_m_per_s": 5.49, "resistivity_times_mean_free_path_1e-16_ohm_m2": 18.9, "lowest_plasma_frequency_eV": 4.08, "highest_plasma_frequency_eV": 4.33, "resistivity_times_mean_free_path_along_best_axis_1e-16_ohm_m2": 18.7, "resistivity_times_mean_free_path_along_worst_axis_1e-16_ohm_m2": 19.0}, "structure": {"cell": {"a": 4.089, "c": 22.09}, "sites": [["Y", "2a", 0, 0, 0], ["Pd", "2b", 0, 0, 0.5], ["Pd", "4d", 0, 0.5, 0.25], ["Pd", "8g", 0, 0.5, 0.0938], ["Sb", "4e", 0, 0, 0.3298]], "relaxed_in": "r²SCAN", "starting_structure": "a calculated one from the Alexandria database"}, "ground_state": {"method": "r²SCAN", "program": "dft", "energy_above_hull_meV_per_atom": 45, "magnetic_order": "none"}, "notes_on_the_results": {"notes": ["The plasma frequency is 4.08 eV in the ab plane and 4.33 along c, with a root mean square of 4.17. On their own k-mesh, these sums have 0.41 states per eV and atom at the Fermi level.", "The resistivity times λ is 19.0 × 10⁻¹⁶ Ω m² in the ab plane and 18.7 along c, with a harmonic mean of 18.9."]}, "run_times": {"this_property": ["r²SCAN single point with band energies (10 atoms, 256 k-points, bands at 60 k-points): 21 s on 4 vCPUs (AMD EPYC).", "r²SCAN single point with band energies, 9 runs (10 atoms, 256 k-points): from 11 s (bands at 320 k-points) to 36 s (bands at 741 k-points) on 16 vCPUs, summing to 3.3 min.", "BoltzTraP2, band interpolation and Boltzmann transport, 5 runs (10 atoms, 5 bands): from 6 s (119 irreducible k-points) to 28 s (1,872 irreducible k-points) on 4 vCPUs (Intel Xeon), summing to 59 s.", "Together these used 59 vCPU-minutes."]}}